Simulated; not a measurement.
{"formula": "Sr7Mn4O12", "space_group": "P2_1/c", "property": "electric field gradients and quadrupole couplings", "method": {"name": "r²SCAN+U (U = 1.7 eV on Mn)", "program": "dft", "known_error": "In our tests on 74 crystals, none a known magnet or with a U, 83 quadrupole couplings lay typically 10% from the measured ones, but small ones can be far off, and in four salts with nearly degenerate d orbitals Fe's Mössbauer splittings were mostly 1.6 to 3 times too large."}, "notes": ["The gradients are for atoms at rest. Vzz is the tensor's principal value of largest size. A coupling is the size of eQVzz/h, for the isotope's tabulated quadrupole moment Q (Stone, IAEA, INDC(NDS)-0833, 2021). A site's number counts its element's sites in the structure's order.", "The gradients are those of the magnetic state, whose order, uneven filling of the orbitals or slight distortion can give a site a gradient or an asymmetry that the structure's symmetry forbids. Where it makes a site's atoms differ, the largest is given. An NQR line leaves out the hyperfine field of that order, which would split it.", "The remaining notes are on the crystal's structure and ground state.", "In our tests on oxides, the gap in r²SCAN with a U missed measured ones by 0.5 eV on average, and was about as often too wide as too narrow.", "r²SCAN+U can choose the wrong magnetic order, or give one to a crystal that really has none."], "caution": "Some of these results are doubtful; see the notes after them.", "structure": {"cell": {"a": 6.957, "b": 9.649, "c": 10.038, "beta": 93.45}, "sites": [["Sr", "2a", 0, 0, 0], ["Sr", "4e", 0.1646, 0.1498, 0.2894], ["Sr", "4e", 0.3529, 0.0105, 0.6713], ["Sr", "4e", 0.5008, 0.6824, 0.4686], ["Mn", "4e", 0.07, 0.6581, 0.9344], ["Mn", "4e", 0.2631, 0.6753, 0.727], ["O", "4e", 0.0038, 0.6023, 0.738], ["O", "4e", 0.1723, 0.2293, 0.5299], ["O", "4e", 0.1792, 0.6664, 0.3295], ["O", "4e", 0.3245, 0.5772, 0.9272], ["O", "4e", 0.3362, 0.5223, 0.6239], ["O", "4e", 0.4925, 0.2429, 0.2875]], "relaxed_in": "r²SCAN+U (U = 1.7 eV on Mn)", "starting_structure": "a measured one from the Crystallography Open Database"}, "values": {"sites": {"Sr1": {"Vzz_1e21_V_per_m2": -7.05, "asymmetry": 0.74, "isotope": "87Sr", "quadrupole_coupling_size_MHz": 52.0, "highest_NQR_line_MHz": 8.27}, "Sr2": {"Vzz_1e21_V_per_m2": 4.05, "asymmetry": 0.45, "isotope": "87Sr", "quadrupole_coupling_size_MHz": 29.9, "highest_NQR_line_MHz": 4.89}, "Sr3": {"Vzz_1e21_V_per_m2": 2.47, "asymmetry": 0.77, "isotope": "87Sr", "quadrupole_coupling_size_MHz": 18.2, "highest_NQR_line_MHz": 2.89}, "Sr4": {"Vzz_1e21_V_per_m2": 4.45, "asymmetry": 0.8, "isotope": "87Sr", "quadrupole_coupling_size_MHz": 32.8, "highest_NQR_line_MHz": 5.18}, "Mn1": {"Vzz_1e21_V_per_m2": -11.1, "asymmetry": 0.37, "Vzz_axis": "towards a neighbouring O", "isotope": "55Mn", "quadrupole_coupling_size_MHz": 88.3, "highest_NQR_line_MHz": 25.8}, "Mn2": {"Vzz_1e21_V_per_m2": 5.83, "asymmetry": 0.11, "Vzz_axis": "at 88° to its shortest bond (to O)", "isotope": "55Mn", "quadrupole_coupling_size_MHz": 46.5, "highest_NQR_line_MHz": 13.9}, "O1": {"Vzz_1e21_V_per_m2": -4.83, "asymmetry": 0.74, "isotope": "17O", "quadrupole_coupling_size_MHz": 2.99, "highest_NQR_line_MHz": 0.826}, "O2": {"Vzz_1e21_V_per_m2": 2.88, "asymmetry": 0.75, "isotope": "17O", "quadrupole_coupling_size_MHz": 1.78, "highest_NQR_line_MHz": 0.491}, "O3": {"Vzz_1e21_V_per_m2": -4.82, "asymmetry": 0.73, "isotope": "17O", "quadrupole_coupling_size_MHz": 2.98, "highest_NQR_line_MHz": 0.824}, "O4": {"Vzz_1e21_V_per_m2": -3.06, "asymmetry": 0.84, "isotope": "17O", "quadrupole_coupling_size_MHz": 1.9, "highest_NQR_line_MHz": 0.515}, "O5": {"Vzz_1e21_V_per_m2": 4.71, "asymmetry": 0.72, "isotope": "17O", "quadrupole_coupling_size_MHz": 2.92, "highest_NQR_line_MHz": 0.807}, "O6": {"Vzz_1e21_V_per_m2": 4.49, "asymmetry": 0.94, "isotope": "17O", "quadrupole_coupling_size_MHz": 2.78, "highest_NQR_line_MHz": 0.743}}}, "ground_state": {"method": "r²SCAN+U", "program": "dft", "energy_above_hull_meV_per_atom": 31, "magnetic_order": "antiferromagnetic"}, "notes_on_the_results": {"notes": ["By Löwdin's projections, Mn1's d orbitals hold 5.23 electrons, and dxy + dx²−y² − (dxz + dyz)/2 − dz² is +0.04, with z along the axis of Vzz; Mn2's d orbitals hold 5.14 electrons, and dxy + dx²−y² − (dxz + dyz)/2 − dz² is −0.29, with z along the axis of Vzz. These counts move charge from anions to cations, so they compare only between sites with like neighbours, and to about 0.03 electron. A positive imbalance makes Vzz more positive, but uneven p orbitals, which aren't counted, often outweigh it.", "Where the asymmetry is near 1, Vzz's sign and axis say little.", "The remaining notes are on the crystal's structure and ground state.", "The electrons with a U may settle in several states, and this is the lowest that a search found in this cell."]}, "run_times": {"this_property": ["r²SCAN+U single point with electric field gradients (46 atoms, 60 k-points, spin-polarised): 3.2 min on 16 vCPUs (AMD EPYC).", "r²SCAN+U single point (46 atoms, 60 k-points, spin-polarised): 3.6 min on 16 vCPUs (AMD EPYC).", "Together these used 1.8 vCPU-hours."]}}